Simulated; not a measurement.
{"formula": "Nd2NiMnO6", "space_group": "P2_1/c", "property": "orbital make-up of the electronic states", "method": {"name": "r²SCAN+U (U = 2.4 eV on Ni and 1.7 eV on Mn), with Löwdin's projections of the states", "program": "our DFT code", "known_error": "In our tests on eleven compounds of Cr to Ni, VASP's U, which acts on other orbitals than our DFT code's, gave the d states 1 to 9 points more of the valence edge, in one made the lowest empty state another band's, and moved the d states' centre up by up to 0.4 eV and the anion's p down by up to 0.6 in the five where those were compared, while another choice of orbitals often changes a share by 10 to 60% of itself."}, "notes": ["Our DFT code projects the states on free atoms' orbitals, made orthogonal by Löwdin's method, and our own script averages over energy, so counts and shares are approximate.", "A shell's centre is the mean energy of the middle 80% of its filled states, over all its element's atoms, and its marks are the means around their 10% and 90% points. Its count includes its share of the bonds, so a formally empty shell has one too.", "What a shell has below the lowest energy that is counted, as in the 2s bands of N, O and F, is left out, so its count can be short.", "Energies are from the valence-band top, and states are counted down to −12 eV. A shell may have gaps between its marks, so its centre is a mean and needn't be a level. Weight in a distant band can pull a mark far out, and the centre too.", "The U lowers the filled states of the shell that it acts on and raises the empty ones, so these figures depend on its size.", "The shares of the highest filled and the lowest empty state are means over any states that are degenerate with them. Those within 0.3 eV can differ, since a flatter band nearby can outweigh that state.", "The rest of the states lies in shells that aren't named, such as most elements' outer s, or in no orbital, as between the atoms. Most metals' empty p shells aren't projected on, so their neighbours' counts and shares take in part of that weight.", "The d shell of Nd is wide enough to take in part of the neighbours' states, so its weight in the filled states can be too high.", "The remaining notes are on the crystal's structure and ground state.", "Nd is calculated as trivalent, with its 4f electrons held in the core, so their moment and levels are left out. Its PAW file is pslibrary's, regenerated with an added f projector that was set by agreement with VASP.", "In our tests on oxides, the gap in r²SCAN with a U missed measured ones by 0.5 eV on average, and was about as often too wide as too narrow.", "r²SCAN+U can choose the wrong magnetic order, or give one to a crystal that really has none."], "values": {"filled_shells": {"Nd 5d": {"electrons_per_atom": 1.2, "centre_eV": -3.15, "lower_mark_eV": -5.2, "upper_mark_eV": -1.2}, "Ni 3d": {"electrons_per_atom": 8.2, "centre_eV": -2.87, "lower_mark_eV": -5.3, "upper_mark_eV": -0.8}, "Mn 3d": {"electrons_per_atom": 4.8, "centre_eV": -4.04, "lower_mark_eV": -5.7, "upper_mark_eV": -1.3}, "O 2p": {"electrons_per_atom": 5.0, "centre_eV": -2.68, "lower_mark_eV": -5.1, "upper_mark_eV": -0.8}}, "shares_within_0.3_eV_of_the_valence_band_top_percent": {"O 2p": 73, "Ni 3d": 21, "Mn 3d": 2, "Nd 5d": 1, "the rest": 3}, "shares_within_0.3_eV_of_the_conduction_band_bottom_percent": {"Mn 3d": 50, "O 2p": 36, "Nd 5d": 2, "Ni 3d": 1, "the rest": 11}, "shares_of_the_highest_filled_state_percent": {"O 2p": 76, "Ni 3d": 21, "the rest": 3}, "shares_of_the_lowest_empty_state_percent": {"Mn 3d": 50, "O 2p": 33, "Nd 5d": 2, "Ni 3d": 1, "the rest": 14}, "other_spins_edge_below_the_valence_band_top_eV": 0.51, "other_spins_edge_above_the_conduction_band_bottom_eV": 0.96, "top_and_bottom_have_opposite_spins": false}, "structure": {"cell": {"a": 5.414, "b": 5.501, "c": 9.401, "beta": 125.2}, "sites": [["Nd", "4e", 0.2392, 0.0467, 0.7495], ["Ni", "2a", 0, 0, 0], ["Mn", "2d", 0.5, 0, 0.5], ["O", "4e", 0.1792, 0.2037, 0.4586], ["O", "4e", 0.2549, 0.7202, 0.457], ["O", "4e", 0.3373, 0.0168, 0.2586]], "relaxed_in": "r²SCAN+U (U = 2.4 eV on Ni and 1.7 eV on Mn)", "starting_structure": "a calculated one from the Materials Project"}, "ground_state": {"method": "r²SCAN+U", "program": "our DFT code", "energy_above_hull_meV_per_atom": 0, "magnetic_order_without_4f_moments": "ferromagnetic"}, "run_times": {"this_property": ["Our DFT code, r²SCAN+U single point with density of states (20 atoms, 100 k-points, 800-point k-mesh for the density of states, spin-polarised): 97 s on 16 vCPUs (AMD EPYC)."]}}